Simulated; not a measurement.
{"formula": "Zr5Au4In", "space_group": "P4/mmm", "property": "optical response and colour of a metal", "method": {"name": "r²SCAN", "program": "dft", "known_error": "In our tests on 21 metals, its reflectance near 633 nm missed the measured one by 4 percentage points in the median, but by 19 to 28 in copper, TiN and AuAl₂, and in an earlier test by 38 in VN."}, "notes": ["The spectrum is that of independent particles, without local fields or spin–orbit coupling. The free electrons' damping isn't calculated, but taken as 0.1 eV. The transitions between bands are smeared by 0.1 eV, and their lifetimes, which would smooth peaks and dips, are left out.", "A reflectance is a flat surface's at normal incidence, and the colour is that of its mirror reflection in daylight. They and ε are means over polarisations. The film is free-standing and has that mean ε, and the sunlight is AM1.5G. The sphere is far smaller than the wavelength, and a value for a range is a mean over photon energy.", "r²SCAN puts the filled d bands of Au too high, so any transitions from them begin too low, in a true metal by some tenths of an eV. These are the figures of the magnetic order that is given, and can change much with that order. The plasma energy and colour can be far off if the moments are false.", "The lowest plasmon is taken as the first energy at which ε₁ rises through zero with an ε₂ under 2, or under 5 if that zero is sharp. The strongest peak of energy loss can lie far higher. Over 8 eV ε₁ often grazes zero, so the plasmon can be many eV wide, and another zero could have counted. Its energy hasn't been tested against measurement."], "caution": "The crystal's structure or ground state is in some doubt; see the notes after the results.", "structure": {"cell": {"a": 3.12, "c": 20.6}, "sites": [["Zr", "1a", 0, 0, 0], ["Zr", "2g", 0, 0, 0.1962], ["Zr", "2g", 0, 0, 0.3914], ["Au", "2h", 0.5, 0.5, 0.0979], ["Au", "2h", 0.5, 0.5, 0.2942], ["In", "1d", 0.5, 0.5, 0.5]], "relaxed_in": "r²SCAN", "starting_structure": "a calculated one from the Alexandria database"}, "values": {"unscreened_plasma_energy_of_free_electrons_eV": 5.2, "least_unscreened_plasma_energy_over_polarisations_eV": 4.08, "polarisation_of_plasmon_and_onset": "across c", "lowest_plasmon_eV": 13.08, "interband_onset_eV": null, "reflectance_percent": {"450 nm": 43, "550 nm": 47, "633 nm": 53, "650 nm": 54}, "permittivity_at_633_nm": {"ε1": -4.3, "ε2": 12}, "interband_ε2": {"0.5 eV": 72, "0.75 eV": 47, "1 eV": 32, "1.25 eV": 22, "1.5 eV": 14, "2 eV": 11, "3 eV": 9.3, "5 eV": 9.6}, "plasmonic_quality_−ε1/ε2_at_633_nm": 0.37, "colour_CIELAB": {"L*": 74, "a*": 3, "b*": 6, "C*": 7}, "sunlight_absorbed_by_an_opaque_piece_percent": 38, "daylight_through_a_10_nm_film_percent": 37, "width_of_hyperbolic_range_eV": 0.0, "absorption_of_a_small_sphere_in_water_um2_per_um3": {"400 to 700 nm": 22, "700 to 1350 nm": 6.2}, "mean_interband_ε2_from_800_to_2500_nm": 34}, "ground_state": {"method": "r²SCAN", "program": "dft", "energy_above_hull_meV_per_atom": 57, "magnetic_order": "ferrimagnetic", "kind_of_order_is_decided_in_this_method": false}, "notes_on_the_results": {"notes": ["The free electrons' plasma energy is 5.20 eV (5.7 across c and 4.1 along c). The plasmon is given for light polarised across c, where the crystal conducts best. That polarisation's ε₁ first rises through zero at 2.49 eV, but with an ε₂ of 11 that is too damped to count as a plasmon. The lowest zero that is sharp, or has little loss, is the plasmon at 13.08 eV.", "For light polarised across c, the ε₂ of the transitions between bands is already over 1 at 0.3 eV, the lowest energy that is looked at, so no onset is given. A clear window, in which it stays under 1 just above the plasmon, is looked for only where the plasmon lies under 5 eV.", "At 633 nm, by axis, ε is −5.7 + 13i across c and −1.5 + 9.0i along c. Depending on the polarisation, it reflects 57% across c and 44% along c, a contrast of 13 points.", "The absorption of a small sphere of it in water has no strong, clear peak between 0.5 and 5 eV. The sphere's plasmon needs ε₁ near −3.5 and a small ε₂.", "From 5.12 eV to 6.81 eV, ε₁ is negative for one polarisation and positive for another, and that is the widest of several such stretches. But to count as hyperbolic it has to be larger in size than ε₂ in both, and no such range is 0.05 eV wide. Within that stretch it comes nearest at 6.04 eV, where ε is −2.6 + 7.9i across c and 4.3 + 9.1i along c.", "The remaining notes are on the crystal's structure and ground state.", "The magnetic order is undecided, since the lowest states are too close to rank with confidence. DFT often gives a metal weak moments that the real one lacks, so this one's may not be real."]}, "run_times": {"this_property": ["r²SCAN single point with independent-particle optics (10 atoms, 484 k-points, 242-point k-mesh for the optics, 162 bands, k·p interpolation between the k-points, spin-polarised): 64 s on 16 vCPUs (AMD EPYC)."]}}